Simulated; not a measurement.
{"formula": "PdAu2F6", "space_group": "P-1", "property": "band gap", "method": {"name": "HSE06, without phonons or spin–orbit coupling, but for the values that name the coupling", "program": "dft", "known_error": "We have no test on such crystals, and in our tests on nine compounds of Pd, Pt or Ir without moments, none an oxide, fluoride or chloride, HSE06 missed the measured gap by 0.3 eV on average, either way."}, "notes": ["The change that spin–orbit coupling makes to the gap is from HSE06 made self-consistent with it.", "Coordinates of k are in the reciprocal axes of the conventional cell."], "values": {"band_gap_eV": 1.87, "gap_type": "indirect", "valence_top_at": "Γ", "conduction_bottom_at": "zone-boundary point k = (0, 0, 0.5)", "least_direct_gap_eV": 1.95, "least_direct_gap_at": "zone-boundary point k = (0, 0, 0.5)", "band_gap_with_spin_orbit_eV": 1.91, "least_direct_gap_with_spin_orbit_eV": 2.01}, "structure": {"cell": {"a": 4.407, "b": 4.638, "c": 6.352, "alpha": 75.46, "beta": 91.36, "gamma": 90.79}, "sites": [["Pd", "1a", 0, 0, 0], ["Au", "2i", 0.4215, 0.5895, 0.6621], ["F", "2i", 0.0682, 0.3106, 0.7228], ["F", "2i", 0.2401, 0.139, 0.379], ["F", "2i", 0.3252, 0.7474, 0.9416]], "relaxed_in": "r²SCAN+rVV10", "starting_structure": "a calculated one from the Alexandria database"}, "ground_state": {"method": "r²SCAN+rVV10", "program": "dft", "energy_above_hull_meV_per_atom": 50, "band_gap_eV": 0.5, "band_gap_with_spin_orbit_eV": 0.51, "magnetic_order": "none"}, "run_times": {"this_property": ["HSE06 single point with band energies, 2 runs (9 atoms): 15 s (32 k-points, bands at 2 k-points) and 25 s (120 k-points, bands at 7 k-points) on 16 vCPUs (AMD EPYC).", "HSE06+SOC single point with band energies (9 atoms, 32 k-points, bands at 2 k-points): 71 s on 16 vCPUs (AMD EPYC).", "Together these used 30 vCPU-minutes."]}}